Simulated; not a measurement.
{"material": "amorphous Hf₀.₇Ge₀.₃O₂ on monolayer MoSe₂", "family": "amorphous insulators on monolayer channels", "design": {"channel": "MoSe2", "host": "Hf", "guest": "Ge", "share": 0.3, "nitrogen": 0}, "what": "one periodic stack of amorphous Hf₀.₇Ge₀.₃O₂ and monolayer MoSe₂, with two interfaces", "formula": "Hf28Mo12Ge12H8O84Se24", "method": "A stack is periodic, with one perfect trigonal prismatic sheet of 12 formula units between the two faces of a film of the insulator. The film was melted and quenched alone by the learned potential PET-MAD, with every mass set to 25 u, and four hydrogens on each face, which extra anions balance (two H₂O in an oxide). Restraints kept it within 21 Å, the anions apart, and each hydrogen on an anion near its face. That potential, with D3's dispersion, laid the sheet on the film and set the stack's height. Then r²SCAN+rVV10 relaxed its atoms for up to about eight steps at Γ, and r²SCAN at one other k-point lined up the sheet and the film's middle by the potentials at their atoms. The insulator's edges are medians over 6 cells of the glass alone, which PET-MAD quenched and r²SCAN relaxed. They are from PBE0 with 1/ε∞ of exact exchange, in one snapshot of PET-MAD's zero-point and 300 K vibrations. The sheet is cut from the 2H crystal, as r²SCAN+rVV10 relaxes that. Its edges are the free sheet's in HSE06, each moved as spin–orbit coupling moves r²SCAN's. The code is our DFT code, but for the crystal, the spin–orbit shifts and the glass's ε∞, which are VASP's.", "check_against_measurements": {"summary": "This method failed its check, against 20 barriers for holes by photoemission on MoS₂ and WS₂ of one or more layers. A change of insulator was 1.31 eV off (root mean square), where 0.5 was allowed and predicting no change gives 1.28. The values were 1.0 eV off, and the worst, one each of TiO₂ and ZnO, 2.5 eV. Three changes of channel on silica were 0.95 eV off, against 0.57. Six conduction edges by internal photoemission were from 0.4 eV too low to 1.4 eV too high. These figures are from before hydrogen was tethered to the anions in the melt. The channel's gap, which the barrier for electrons subtracts, is unchecked, as are the density, the permittivity and the bonds.", "properties": {}}, "caveats": ["The barriers rest on the dipoles of the film's faces, which the potential and the assumed amount of hydrogen set, and the standard errors leave that out. The potential feels no long-range field, and nothing keeps a film unpolarised. So a stack's barriers are for the film's middle, between faces whose own can differ by 2 eV. An insulator that is grown on a sheet may meet it quite differently, and its screening of the sheet's gap isn't included.", "A stack has a gap if r²SCAN gives it over 0.3 eV at its one k-point. The others are averaged in, and the mean is unsound if they are the majority.", "By our own rule, a cell is partly crystallised if its cations' strongest Bragg peak is over half a perfect crystal's. Glassy ones have 0.15 to 0.4 of it, and some lie between.", "The hybrid's gaps of these glasses can miss those of real films by about 2 eV either way. Silica's is 9.9 eV against a measured 8.9 (Afanas'ev and Stesmans, 2000).", "The quick quench leaves defects in some films, such as molecules of water, or silicon with under four anions."], "this_stack": {"electron_barrier_ev": 0.805, "hole_barrier_ev": 3.456, "r2scan_gap_at_one_k_point_ev": 1.995}, "mean_of_all_stacks": {"electron_barrier_ev": 1.415, "hole_barrier_ev": 2.844, "percent_with_a_gap": 100.0}, "partly_crystallised": false, "strongest_bragg_peak_of_the_cations": 0.302, "closest_pair_across_without_hydrogen": {"atoms": "Se–O", "angstrom": 2.89}, "hydrogens_on_no_anion": 0, "oxygens_with_two_or_more_hydrogens": 0, "quench_ps": 14.4, "structure_from_learned_potential": {"lattice_angstrom": [[11.46, 0.0, 0.0], [-5.73, 9.924, 0.0], [0.0, 0.0, 25.082]], "sites_fractional": [["Mo", 0.1548, 0.6437, 0.0543], ["Se", 0.8209, 0.3115, 0.989], ["Se", 0.8215, 0.312, 0.1208], ["Mo", 0.3215, 0.9785, 0.0554], ["Se", 0.9882, 0.6449, 0.9885], ["Se", 0.9894, 0.6448, 0.1207], ["Mo", 0.1522, 0.1429, 0.057], ["Se", 0.8218, 0.8122, 0.9892], ["Se", 0.8219, 0.812, 0.1212], ["Mo", 0.3208, 0.4774, 0.0554], ["Se", 0.9883, 0.1442, 0.9895], ["Se", 0.9855, 0.1452, 0.1218], ["Mo", 0.4902, 0.8123, 0.0548], ["Se", 0.1554, 0.4769, 0.9884], ["Se", 0.1532, 0.4769, 0.1203], ["Mo", 0.4874, 0.3109, 0.0561], ["Se", 0.1547, 0.9792, 0.9897], ["Se", 0.1544, 0.9766, 0.1218], ["Mo", 0.6551, 0.6453, 0.0553], ["Se", 0.3174, 0.3069, 0.9921], ["Se", 0.3209, 0.3119, 0.1224], ["Mo", 0.8209, 0.9786, 0.0553], ["Se", 0.488, 0.6441, 0.9892], ["Se", 0.4883, 0.6453, 0.1211], ["Mo", 0.6548, 0.1449, 0.0553], ["Se", 0.3226, 0.8125, 0.9889], ["Se", 0.3226, 0.8104, 0.1197], ["Mo", 0.8219, 0.4783, 0.055], ["Se", 0.4876, 0.1455, 0.9894], ["Se", 0.4878, 0.1442, 0.1217], ["Mo", 0.9884, 0.8114, 0.0551], ["Se", 0.6535, 0.4772, 0.9897], ["Se", 0.6557, 0.4791, 0.1212], ["Mo", 0.9873, 0.3109, 0.0547], ["Se", 0.6557, 0.9796, 0.989], ["Se", 0.6548, 0.9787, 0.1211], ["O", 0.8812, 0.9138, 0.5356], ["O", 0.4846, 0.2346, 0.8361], ["O", 0.5689, 0.4957, 0.6864], ["O", 0.3342, 0.2747, 0.4871], ["O", 0.5125, 0.1017, 0.3167], ["O", 0.6395, 0.5956, 0.5817], ["O", 0.1311, 0.4441, 0.6224], ["Ge", 0.8773, 0.7748, 0.7003], ["Ge", 0.1835, 0.5, 0.5588], ["O", 0.6645, 0.8902, 0.5664], ["O", 0.4905, 0.5888, 0.5046], ["O", 0.5337, 0.2038, 0.4221], ["O", 0.1915, 0.3512, 0.8118], ["O", 0.3323, 0.8751, 0.5951], ["Hf", 0.3454, 0.0524, 0.5773], ["O", 0.5127, 0.4979, 0.794], ["Ge", 0.8826, 0.3458, 0.7915], ["Hf", 0.0934, 0.2013, 0.7612], ["O", 0.3349, 0.4922, 0.4022], ["O", 0.8348, 0.2248, 0.8419], ["O", 0.9565, 0.4255, 0.4601], ["Hf", 0.0871, 0.073, 0.6372], ["O", 0.7225, 0.965, 0.3269], ["O", 0.714, 0.4319, 0.5158], ["Hf", 0.9254, 0.563, 0.5025], ["O", 0.1664, 0.3916, 0.5069], ["O", 0.7296, 0.3512, 0.3392], ["O", 0.114, 0.597, 0.5357], ["O", 0.3471, 0.9786, 0.5037], ["Ge", 0.6641, 0.7908, 0.3248], ["Hf", 0.0157, 0.8597, 0.5167], ["Hf", 0.9644, 0.3164, 0.6601], ["O", 0.4534, 0.6311, 0.6644], ["Hf", 0.3588, 0.3242, 0.4046], ["Ge", 0.5567, 0.2485, 0.3528], ["Hf", 0.5166, 0.9425, 0.3425], ["O", 0.9798, 0.7113, 0.57], ["O", 0.9501, 0.2838, 0.3772], ["O", 0.2164, 0.8491, 0.2256], ["Hf", 0.5271, 0.0495, 0.462], ["O", 0.422, 0.4126, 0.8952], ["Hf", 0.8211, 0.0665, 0.5483], ["Hf", 0.1912, 0.7587, 0.3942], ["O", 0.2601, 0.6459, 0.4479], ["O", 0.8653, 0.5674, 0.4182], ["O", 0.8963, 0.4616, 0.5805], ["Hf", 0.7104, 0.2879, 0.5656], ["Hf", 0.3153, 0.7121, 0.6538], ["O", 0.0921, 0.0089, 0.4598], ["O", 0.3087, 0.2972, 0.7354], ["O", 0.5055, 0.2241, 0.5528], ["O", 0.4636, 0.9641, 0.8182], ["O", 0.256, 0.1376, 0.3712], ["O", 0.0886, 0.5567, 0.3688], ["O", 0.7313, 0.3394, 0.7685], ["O", 0.1454, 0.2599, 0.4235], ["Hf", 0.1258, 0.1846, 0.4992], ["Hf", 0.8914, 0.4269, 0.3825], ["O", 0.1184, 0.6991, 0.6561], ["O", 0.2202, 0.5949, 0.7162], ["O", 0.7365, 0.7518, 0.7341], ["O", 0.2962, 0.1267, 0.6439], ["O", 0.9638, 0.2984, 0.7427], ["O", 0.4812, 0.3454, 0.3426], ["O", 0.986, 0.5157, 0.8027], ["Hf", 0.7274, 0.6266, 0.4187], ["O", 0.931, 0.894, 0.6496], ["Ge", 0.1021, 0.0035, 0.3878], ["O", 0.5565, 0.464, 0.4386], ["Hf", 0.6849, 0.7511, 0.5302], ["O", 0.6218, 0.7495, 0.2564], ["Ge", 0.9587, 0.6021, 0.626], ["O", 0.2206, 0.7874, 0.7825], ["Hf", 0.461, 0.6804, 0.4409], ["O", 0.193, 0.1243, 0.8164], ["O", 0.1289, 0.0485, 0.7191], ["O", 0.9192, 0.4684, 0.6853], ["O", 0.6556, 0.045, 0.4062], ["Ge", 0.5021, 0.528, 0.6284], ["O", 0.4168, 0.8629, 0.7026], ["O", 0.9158, 0.0516, 0.7864], ["Hf", 0.5149, 0.4135, 0.5218], ["O", 0.1072, 0.7598, 0.4732], ["O", 0.6972, 0.9344, 0.8556], ["O", 0.5138, 0.7514, 0.3617], ["Hf", 0.3509, 0.3324, 0.8236], ["O", 0.7368, 0.699, 0.346], ["Hf", 0.6932, 0.4147, 0.6993], ["O", 0.3389, 0.0429, 0.7541], ["Hf", 0.1375, 0.4335, 0.426], ["O", 0.335, 0.6527, 0.5725], ["O", 0.0963, 0.8528, 0.3706], ["O", 0.9549, 0.0014, 0.369], ["O", 0.3877, 0.9119, 0.4052], ["Ge", 0.7784, 0.0634, 0.8085], ["Ge", 0.3042, 0.7777, 0.2545], ["Ge", 0.3958, 0.832, 0.7729], ["O", 0.2532, 0.617, 0.23], ["O", 0.0514, 0.2034, 0.677], ["O", 0.9097, 0.1165, 0.4738], ["Hf", 0.0802, 0.6306, 0.7401], ["O", 0.0003, 0.7763, 0.7435], ["O", 0.5146, 0.2466, 0.719], ["O", 0.6812, 0.0833, 0.7595], ["O", 0.1572, 0.0232, 0.5619], ["Hf", 0.2933, 0.7786, 0.5195], ["O", 0.674, 0.7669, 0.4464], ["O", 0.0762, 0.8549, 0.8586], ["O", 0.667, 0.309, 0.6383], ["O", 0.4593, 0.7238, 0.7815], ["Hf", 0.8545, 0.0894, 0.3951], ["Hf", 0.5444, 0.1416, 0.7809], ["Ge", 0.3321, 0.1671, 0.7128], ["O", 0.4769, 0.8395, 0.4863], ["O", 0.833, 0.6957, 0.4901], ["O", 0.4864, 0.8817, 0.2535], ["O", 0.3017, 0.7923, 0.3231], ["Hf", 0.1506, 0.9413, 0.7898], ["O", 0.6826, 0.1289, 0.5178], ["O", 0.0297, 0.1571, 0.5721], ["O", 0.3941, 0.3946, 0.5881], ["Hf", 0.5389, 0.631, 0.7429], ["O", 0.8321, 0.6197, 0.6648], ["O", 0.8262, 0.2016, 0.6054], ["H", 0.2042, 0.9029, 0.2524], ["H", 0.5314, 0.8326, 0.241], ["H", 0.2552, 0.5611, 0.2584], ["H", 0.6128, 0.6638, 0.2471], ["H", 0.4921, 0.5051, 0.8924], ["H", 0.5326, 0.2785, 0.8683], ["H", 0.7518, 0.8925, 0.8594], ["H", 0.0572, 0.7649, 0.8661]]}, "structure_after_r2scan": {"lattice_angstrom": [[11.46, 0.0, 0.0], [-5.73, 9.924, 0.0], [0.0, 0.0, 25.082]], "sites_fractional": [["Mo", 0.107, 0.5873, 0.0538], ["Se", 0.7732, 0.2546, 0.9876], ["Se", 0.7738, 0.2547, 0.1204], ["Mo", 0.2734, 0.922, 0.0541], ["Se", 0.9404, 0.588, 0.9878], ["Se", 0.9411, 0.5879, 0.1204], ["Mo", 0.1055, 0.087, 0.0549], ["Se", 0.7738, 0.7548, 0.988], ["Se", 0.7735, 0.7545, 0.1204], ["Mo", 0.273, 0.4207, 0.0542], ["Se", 0.9401, 0.0875, 0.9877], ["Se", 0.9391, 0.0881, 0.1206], ["Mo", 0.4413, 0.7558, 0.0543], ["Se", 0.1071, 0.4207, 0.9874], ["Se", 0.1062, 0.4207, 0.1202], ["Mo", 0.4394, 0.2541, 0.0543], ["Se", 0.1067, 0.922, 0.9881], ["Se", 0.1067, 0.921, 0.1206], ["Mo", 0.6068, 0.5878, 0.0542], ["Se", 0.271, 0.2521, 0.9886], ["Se", 0.273, 0.2543, 0.1208], ["Mo", 0.7733, 0.9215, 0.0542], ["Se", 0.4399, 0.5896, 0.9888], ["Se", 0.4402, 0.5879, 0.1205], ["Mo", 0.6067, 0.0883, 0.0542], ["Se", 0.274, 0.7553, 0.9877], ["Se", 0.2743, 0.7549, 0.1191], ["Mo", 0.7741, 0.4213, 0.0543], ["Se", 0.4399, 0.0882, 0.9877], ["Se", 0.4398, 0.0877, 0.1206], ["Mo", 0.9406, 0.7546, 0.0543], ["Se", 0.6073, 0.4205, 0.9884], ["Se", 0.6069, 0.421, 0.1204], ["Mo", 0.94, 0.2545, 0.0539], ["Se", 0.607, 0.922, 0.9878], ["Se", 0.6075, 0.9221, 0.1205], ["O", 0.8958, 0.9314, 0.5354], ["O", 0.4997, 0.2528, 0.8371], ["O", 0.5827, 0.512, 0.6871], ["O", 0.3487, 0.2916, 0.4878], ["O", 0.5262, 0.1179, 0.3177], ["O", 0.6533, 0.6134, 0.5824], ["O", 0.1453, 0.4617, 0.6232], ["Ge", 0.8892, 0.7911, 0.6992], ["Ge", 0.1971, 0.5163, 0.5592], ["O", 0.6777, 0.9061, 0.5661], ["O", 0.5053, 0.6055, 0.5048], ["O", 0.5447, 0.2199, 0.4226], ["O", 0.2023, 0.3669, 0.8106], ["O", 0.3459, 0.8914, 0.5958], ["Hf", 0.3596, 0.0682, 0.578], ["O", 0.5231, 0.5135, 0.7952], ["Ge", 0.8972, 0.362, 0.792], ["Hf", 0.1051, 0.2173, 0.7607], ["O", 0.349, 0.5079, 0.4039], ["O", 0.8503, 0.2411, 0.8421], ["O", 0.9678, 0.4395, 0.4608], ["Hf", 0.102, 0.0899, 0.6376], ["O", 0.7322, 0.9777, 0.3269], ["O", 0.7283, 0.4491, 0.5171], ["Hf", 0.9393, 0.5788, 0.5027], ["O", 0.1791, 0.4077, 0.5071], ["O", 0.7424, 0.367, 0.3408], ["O", 0.1272, 0.6121, 0.5356], ["O", 0.3608, 0.995, 0.5045], ["Ge", 0.6725, 0.8032, 0.3236], ["Hf", 0.0297, 0.8757, 0.5176], ["Hf", 0.9774, 0.3332, 0.6602], ["O", 0.4662, 0.6466, 0.665], ["Hf", 0.3727, 0.3397, 0.4056], ["Ge", 0.5698, 0.2651, 0.3532], ["Hf", 0.5263, 0.9567, 0.3421], ["O", 0.9931, 0.7263, 0.5702], ["O", 0.9631, 0.298, 0.3788], ["O", 0.2149, 0.8399, 0.2257], ["Hf", 0.5397, 0.0656, 0.4623], ["O", 0.4165, 0.4135, 0.8975], ["Hf", 0.8348, 0.0827, 0.5484], ["Hf", 0.2045, 0.7736, 0.3944], ["O", 0.2735, 0.6623, 0.4481], ["O", 0.8799, 0.5835, 0.4188], ["O", 0.9105, 0.4763, 0.5812], ["Hf", 0.7244, 0.3033, 0.5663], ["Hf", 0.3285, 0.7274, 0.6545], ["O", 0.1067, 0.0251, 0.4605], ["O", 0.3209, 0.3137, 0.7347], ["O", 0.5202, 0.2398, 0.5533], ["O", 0.4756, 0.981, 0.8191], ["O", 0.2696, 0.1531, 0.3726], ["O", 0.1016, 0.5716, 0.3696], ["O", 0.746, 0.356, 0.769], ["O", 0.1602, 0.2763, 0.4239], ["Hf", 0.1389, 0.2006, 0.4993], ["Hf", 0.9057, 0.4422, 0.3831], ["O", 0.1321, 0.7154, 0.6559], ["O", 0.2322, 0.6108, 0.7165], ["O", 0.7495, 0.7673, 0.734], ["O", 0.3118, 0.1441, 0.6442], ["O", 0.9756, 0.3134, 0.7422], ["O", 0.4943, 0.362, 0.3433], ["O", 0.0017, 0.5317, 0.8025], ["Hf", 0.7433, 0.6444, 0.4183], ["O", 0.9431, 0.9113, 0.6487], ["Ge", 0.1151, 0.0189, 0.3885], ["O", 0.5736, 0.4824, 0.4392], ["Hf", 0.7003, 0.768, 0.5303], ["O", 0.6208, 0.7556, 0.2568], ["Ge", 0.9721, 0.6177, 0.6264], ["O", 0.2342, 0.8055, 0.7823], ["Hf", 0.4746, 0.6964, 0.4411], ["O", 0.206, 0.1403, 0.8149], ["O", 0.1415, 0.064, 0.7182], ["O", 0.932, 0.4853, 0.6859], ["O", 0.667, 0.0602, 0.4064], ["Ge", 0.516, 0.5444, 0.6292], ["O", 0.4292, 0.8787, 0.703], ["O", 0.9281, 0.0664, 0.7861], ["Hf", 0.53, 0.4302, 0.5221], ["O", 0.1211, 0.7765, 0.4741], ["O", 0.7094, 0.9522, 0.857], ["O", 0.5247, 0.7649, 0.3621], ["Hf", 0.3606, 0.3471, 0.8242], ["O", 0.7489, 0.7158, 0.346], ["Hf", 0.708, 0.4313, 0.7], ["O", 0.3535, 0.0596, 0.7537], ["Hf", 0.1511, 0.4493, 0.4263], ["O", 0.3489, 0.6691, 0.5724], ["O", 0.1085, 0.8679, 0.3718], ["O", 0.9676, 0.0169, 0.3705], ["O", 0.3996, 0.9279, 0.4057], ["Ge", 0.7916, 0.0787, 0.8092], ["Ge", 0.3112, 0.7797, 0.2553], ["Ge", 0.4095, 0.8495, 0.7736], ["O", 0.2592, 0.6169, 0.234], ["O", 0.0645, 0.2202, 0.6761], ["O", 0.9219, 0.1319, 0.4736], ["Hf", 0.0938, 0.6483, 0.7406], ["O", 0.014, 0.7931, 0.7413], ["O", 0.5295, 0.2658, 0.7201], ["O", 0.6928, 0.0983, 0.7607], ["O", 0.1713, 0.038, 0.5628], ["Hf", 0.3074, 0.7949, 0.5201], ["O", 0.6878, 0.7835, 0.4466], ["O", 0.0794, 0.8655, 0.855], ["O", 0.6819, 0.3248, 0.6391], ["O", 0.4716, 0.7401, 0.7815], ["Hf", 0.8647, 0.1032, 0.3954], ["Hf", 0.5574, 0.1592, 0.7822], ["Ge", 0.3476, 0.1852, 0.713], ["O", 0.4901, 0.8559, 0.4862], ["O", 0.8479, 0.7133, 0.4898], ["O", 0.4924, 0.8926, 0.2548], ["O", 0.3129, 0.8066, 0.3238], ["Hf", 0.1631, 0.9566, 0.7888], ["O", 0.6967, 0.1452, 0.5175], ["O", 0.0441, 0.1738, 0.5718], ["O", 0.4089, 0.4113, 0.5885], ["Hf", 0.5519, 0.6466, 0.744], ["O", 0.844, 0.6357, 0.664], ["O", 0.8398, 0.2168, 0.6056], ["H", 0.2073, 0.902, 0.2496], ["H", 0.5457, 0.8581, 0.2375], ["H", 0.3154, 0.5833, 0.2478], ["H", 0.6612, 0.7098, 0.2391], ["H", 0.4935, 0.5029, 0.9006], ["H", 0.5365, 0.2862, 0.872], ["H", 0.7681, 0.917, 0.8657], ["H", 0.062, 0.7815, 0.8703]]}, "definitions": "The barrier for holes is the channel's valence edge less the insulator's, and that for electrons is the insulator's conduction edge less the channel's. By our own rule, the glass's valence edge passes over one filled level for every 20 anions, which in oxides usually puts it 0.2 to 0.7 eV under the highest, and with nitrogen can put it further. Its conduction edge passes over up to as many empty levels that are spread over fewer than ten atoms.", "run_times": ["r²SCAN and HSE06 on the channel in our DFT code, 2 runs (3 to 12 atoms): 10 to 58 s each on 16 vCPUs (AMD EPYC).", "melt, quench and vibrations of the glass with PET-MAD, 6 runs (102 atoms): 838 to 933 s each on 4 vCPUs (Intel Xeon).", "r²SCAN relaxation of the glass in our DFT code, 6 runs (102 atoms): 213 to 309 s each on 16 vCPUs (AMD EPYC).", "levels of the glass in our DFT code, once with HSE06 and twice with dielectric-dependent PBE0, 6 runs (102 atoms): 456 to 827 s each on 16 vCPUs (AMD EPYC, Intel Xeon).", "melt and quench of the film with PET-MAD, 16 runs (132 atoms): 987 to 2,175 s each on 4 vCPUs (AMD EPYC, Intel Xeon).", "relaxation of the sheet on the film with PET-MAD and D3, 16 runs (168 atoms): 378 to 940 s each on 4 vCPUs (AMD EPYC, Intel Xeon).", "r²SCAN+rVV10 relaxation of the stack in our DFT code, 16 runs (168 atoms): 111 to 201 s each on 16 vCPUs (AMD EPYC)."]}